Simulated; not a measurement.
{"formula": "AgAlSiSe4", "space_group": "I-4", "property": "point defect", "of": {"defect": "F on Se's site"}, "method": {"name": "r²SCAN+rVV10 supercell at one k-point, searched from several starting structures in PBEsol, corrected for its size, and set against HSE06's band edges", "program": "VASP 6.6.1, with our DFT code for the band edges and the permittivity, and pydefect 0.10.1 for the correction"}, "notes": ["Charges from +1 to −1 were calculated, in a supercell of 56 atoms whose images lie 11.5 Å apart. There, at one mean-value k-point, away from Γ, VASP relaxed eleven defect structures with PBEsol, and then, with r²SCAN+rVV10, the best at each charge that the defect held. A relaxation stops, often at its first step in the second functional, once it is predicted to gain under 4 meV more in the first or 8 meV in the second, and that gain is counted. One that runs out of steps may have up to 50 meV left. The size correction (after Kumagai and Oba) uses a static permittivity of 8.5 to 8.7 by axis.", "F₂ is taken as no richer than at 1000 K and 1 bar, and all else is at 0 K.", "The remaining notes are on the crystal's structure and ground state.", "r²SCAN+rVV10 puts Cu's and Ag's filled d levels too high, so such a compound's gap is typically 0.6 to 1.1 eV too narrow, and can close."], "caution": "Some of these results are doubtful; see the notes after them.", "values": {"host_band_gap_eV": 2.94, "stable_charges": [1, 0, -1], "transition_levels": [{"charges": "+1/0", "above_valence_band_eV": 1.25, "below_conduction_band_eV": 1.69}, {"charges": "0/-1", "above_valence_band_eV": 1.29, "below_conduction_band_eV": 1.64}], "formation_energy_with_fermi_level_at_valence_band_top_eV": {"+1": 0.98, "0": 2.23, "-1": 3.53}, "formation_energy_with_fermi_level_in_mid_gap_eV": 2.06, "growth_for_these_energies": {"favours_the_defect": "most", "chemical_potentials_from_elements_at_0_K_eV": {"F": -4.76, "Se": -0.76}, "in_equilibrium_with": ["elemental Ag", "elemental Si", "solid SiSe₂ (structure by analogy)", "solid AlF₃ from the Materials Project"]}, "unpaired_electrons": {"+1": 0, "0": 1, "-1": 0}, "capture_of_a_carrier": {"charge_before": 0, "captures": "electron", "zero_phonon_line_eV": 1.64, "relaxation_energy_eV": 1.17, "mean_phonon_energy_meV": 25, "huang_rhys_factor": null, "classical_barrier_to_nonradiative_capture_eV": 0.05, "emission_peak_if_radiative_eV": null, "emission_width_at_300_K_eV": null}}, "structure": {"cell": {"a": 5.766, "c": 10.184}, "sites": [["Ag", "2a", 0, 0, 0], ["Al", "2c", 0, 0.5, 0.25], ["Si", "2b", 0, 0, 0.5], ["Se", "8g", 0.2166, 0.2304, 0.6354]], "relaxed_in": "r²SCAN+rVV10", "starting_structure": "a guess, made by putting other elements into a structure that a learned potential had relaxed, and scaling its cell"}, "ground_state": {"method": "r²SCAN+rVV10", "program": "our DFT code", "energy_above_hull_meV_per_atom": 0, "magnetic_order": "none"}, "notes_on_the_results": {"notes": ["Aligned by the mean electrostatic potential, HSE06's valence-band top lies 0.40 eV below r²SCAN+rVV10's, and its conduction-band bottom 0.19 eV above r²SCAN+rVV10's, whose gap is 2.35 eV with the supercell's settings. Unless it is said below, a deep level stays put while those edges move, so its depth changes by that edge's shift.", "At a charge of +1, it has 1 Si at 1.83 Å and 1 Al at 1.92 Å, where Se had 1 Si at 2.29 Å, 1 Al at 2.41 Å and 1 Ag at 2.64 Å (of which 1 Ag is now 3.71 Å away), and lies 1.0 Å off the site. At a charge of 0, with one unpaired electron and 48% of the atoms' spin on one Si, it has 1 Al at 1.68 Å and 1 Ag at 2.83 Å, where Se had 1 Si at 2.29 Å, 1 Al at 2.41 Å and 1 Ag at 2.64 Å (of which 1 Si is now 2.78 Å away), and lies 0.9 Å off the site. At a charge of −1, it has 1 Al at 1.68 Å and 1 Ag at 2.57 Å, where Se had 1 Si at 2.29 Å, 1 Al at 2.41 Å and 1 Ag at 2.64 Å (of which 1 Si is now 2.95 Å away), and lies 1.0 Å off the site, and one Ag atom has moved 1.3 Å towards the defect's site.", "At a charge of 0 the defect can capture an electron from the conduction-band bottom, which frees 1.64 eV. The atoms then move, by 16.0 amu^½ Å in mass-weighted distance, and give 1.17 eV to phonons, so the emission peaks at 0.47 eV. Of that relaxation, 0.07 eV is the correction for the cell's size, mostly for the ions' polarisation beyond it. The motion and its forces are only those within the cell. By the forces that set off that motion, the phonons' mean energy is 25 meV, and so the Huang–Rhys factor is 48. That makes the band 0.40 eV wide at half its height in the cold, and 0.60 eV at 300 K. The two states' parabolas cross 0.05 eV up, which is the classical barrier to capture without light. Any error in HSE06's gap passes into these energies. Stiff modes rule the phonons' mean energy, and far softer ones the atoms' motion, so that Huang–Rhys factor can't be trusted. By these energies so much of what the capture frees goes to phonons that it would hardly give light, so its peak and width are only for information. In our tests in GaN, this method's emission peaks were 0.15 to 0.9 eV too low.", "These further numbers aren't settled. At a charge of 0 the search for a trapped hole found one that is bound by 1.17 eV, but only 24% of it lies on its leading atom. The distortion that traps the hole costs 0.45 eV, so that its light would peak at 1.31 eV.", "The charge 0 is stable by only 0.02 eV, which is within this method's error, so it may not be stable at all. Only the nearest neighbours are listed, so longer bonds may be left out. HSE06 often makes so wide a gap too narrow, by a few tenths of an eV or, in the widest, by over 2 eV, so levels may lie further from one edge or both than is given, and one just inside the true gap may be missed. The edges' error also passes into the formation energies of charged states, and of those with a shallow or localised carrier."], "on_the_method": {"known_error": "Twenty donors' levels were 0.15 eV from measured ones on average, but the seven deeper than 0.1 eV were 0.4 off and the worst 1.4; formation energies were 0.5 eV off for Schottky and Frenkel pairs, nearly all in halides, and a like calculation of neutral oxygen vacancies was 0.8 eV off."}}, "run_times": {"this_property": ["Our DFT code, r²SCAN single point, 2 runs (7 atoms): 13 s (245 k-points) and 14 s (4×4×4 k-mesh) on 4 vCPUs (AMD EPYC).", "Our DFT code, r²SCAN single point with band energies, 2 runs (7 atoms, 4×4×4 k-mesh): 12 s (bands at 19 k-points) and 20 s (bands at 63 k-points) on 4 vCPUs (AMD EPYC).", "Our DFT code, HSE06 single point with band energies (7 atoms, 4×4×4 k-mesh, bands at 4 k-points): 25 s on 16 vCPUs (AMD EPYC).", "Our DFT code, r²SCAN single point with band energies (7 atoms, 5×5×5 k-mesh, bands at 4 k-points): 6 s on 4 vCPUs (AMD EPYC).", "Our DFT code, r²SCAN DFPT Γ-point phonons, permittivity and Born charges with their ground state (7 atoms, 5×5×5 k-mesh, further k-points of its own for the field's response): 29 s on 16 vCPUs (Intel Xeon).", "pydefect, finite-size charge corrections, 15 runs: 2 to 3 s each on 4 vCPUs (Intel Xeon), summing to 32 s.", "Its runs, timed or not, include those on the perfect crystal, and any on an element, but not those behind its hull of competing phases."]}}